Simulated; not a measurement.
{"formula": "BaSbSe2F", "space_group": "P-1", "property": "lattice thermal conductivity", "of": {"temperature_K": 600}, "method": {"name": "the phonons' Boltzmann equation with three-phonon, four-phonon and isotope scattering, and wave-like tunnelling between branches, on forces from r²SCAN+rVV10", "program": "The DFT code, phono3py 4.13 and FourPhonon 1.3, with our own scripts for the force constants", "known_error": "In our tests near 300 K, some in PBEsol, crystals that were too anharmonic for this method or had imaginary modes came out at 0.3 to 4 times the measured value."}, "notes": ["An element's sites are numbered in the order in which the structure lists them.", "Wavevectors q are in the reciprocal axes of the conventional cell.", "The values leave out spin–orbit coupling.", "The remaining notes are on the crystal's structure and ground state.", "The gap in r²SCAN+rVV10 is typically 20 to 30% too narrow, by our tests."], "caution": "Some of these results are doubtful; see the notes after them.", "structure": {"cell": {"a": 6.23, "b": 6.332, "c": 13.815, "alpha": 85.1, "beta": 85.35, "gamma": 89.83}, "sites": [["Ba", "2i", 0.228, 0.476, 0.1078], ["Ba", "2i", 0.272, 0.0154, 0.8935], ["Sb", "2i", 0.2351, 0.9694, 0.3745], ["Sb", "2i", 0.2696, 0.621, 0.6253], ["Se", "2i", 0.1554, 0.3748, 0.3823], ["Se", "2i", 0.2114, 0.957, 0.1945], ["Se", "2i", 0.2876, 0.5282, 0.8044], ["Se", "2i", 0.3372, 0.03, 0.6284], ["F", "2i", -0.0001, 0.7511, 0.0016], ["F", "2i", 0.5003, 0.746, 0.0018]], "relaxed_in": "r²SCAN+rVV10", "starting_structure": "a measured one from the Crystallography Open Database"}, "values": {"conductivity_W_per_m_K": null}, "ground_state": {"method": "r²SCAN+rVV10", "program": "dft", "energy_above_hull_meV_per_atom": 0, "magnetic_order": "none"}, "notes_on_the_results": {"notes": ["The conductivity isn't settled, since in displacements as large as thermal motion's at 600 K the cubic forces are 32.3% of the harmonic ones, and we trust force constants of the lattice at rest only up to 30%. Its phonons' widths are on average 5.6% of their frequencies. The fitted force constants give no imaginary phonon.", "Much of the heat would pass by tunnelling between modes, which this method overestimates in a crystal of weakly bound layers, chains or molecules. The solution itself came to 0.60 W/(m K), as a mean over directions. That and the figures below may be far off, and count as no values. In our tests, crystals that were too anharmonic mostly came out at 0.4 to 0.9 times their measured conductivities, but CuI at 4 times. The force constants were fitted to the forces in 142 randomly displaced supercells, with Born charges found by perturbation theory with r²SCAN.", "By direction, the solution came to 0.90 W/(m K) along a, 0.58 along b and 0.33 along c, and its principal values are 0.31, 0.58 and 0.91. The lowest lies 7° from the normal to a and b. The lowest isn't settled, since much of it is tunnelling between modes, which this method overestimates across weakly bound layers or chains.", "The heat capacity is 1.51 MJ/(m³ K). In displacements as large as classical thermal motion's, the cubic forces are 32% of the harmonic ones. The strongest bonds set that figure, which says little of a loosely held atom. Over all the modes, most of which carry little heat, the phonons' widths are on average 5.6% of their frequencies, and would be 3.3% without four-phonon scattering. Four-phonon collisions make 24% of the scattering of those that carry the heat.", "Half of the heat is carried by phonons below 30 cm⁻¹, and nine tenths below 192, in a spectrum that reaches 333. Half is carried by free paths of over 5.0 nm, in modes that hold 1.3% of the heat capacity. Half is carried by phonons that are faster than 1.4 km/s, and half by those that live longer than 4.0 ps. These medians follow whichever modes still carry the heat, so more scattering can raise them.", "By frequency, in steps of 25 cm⁻¹ from zero, the shares of the heat are 40, 27, 6, 6, 6, 2, 1, 4, 3 and 2%, with 4% above 250. By branch, counted from the lowest at each wavevector, the first 6 carry 17, 22, 18, 4, 3 and 2%, and the other 54 together 34%.", "These are the 8 modes with the largest shares of the heat on this mesh of 405 wavevectors, each with its number of equivalent wavevectors, its frequency, speed and lifetime, and their joint share: branch 3 at q = (1/9, 0, 0), ×2, 21 cm⁻¹, 3.4 km/s, 13 ps, 2.8%; branch 2 at q = (1/9, 0, 0), ×2, 10 cm⁻¹, 1.7 km/s, 51 ps, 2.6%; branch 2 at q = (0, 1/9, 0), ×2, 10 cm⁻¹, 1.7 km/s, 44 ps, 2.3%; branch 3 at q = (0, 1/9, 0), ×2, 18 cm⁻¹, 2.7 km/s, 13 ps, 1.8%; branch 1 at q = (1/9, 0, 0), ×2, 9 cm⁻¹, 1.8 km/s, 29 ps, 1.7%; branch 3 at q = (1/9, 0, 1/5), ×2, 25 cm⁻¹, 3.1 km/s, 9.4 ps, 1.4%; branch 3 at q = (1/9, 1/9, 0), ×2, 25 cm⁻¹, 2.8 km/s, 12 ps, 1.3%; branch 3 at q = (1/9, 0, −1/5), ×2, 22 cm⁻¹, 3.0 km/s, 10 ps, 1.3%. The modes nearest Γ also stand for the longer waves that the mesh misses, so their shares, and those of the lowest frequencies, depend on the mesh. The four-phonon rates are sampled at random, so the lifetime and share of a mode that is scattered mostly that way can be far off.", "It would be 33% higher without four-phonon scattering, the same with one isotope of each element, and 1% lower by relaxation times, which treat every collision as resisting the flow. Tunnelling between modes gives 30% of it, or 0.18 W/(m K), which is left out of the shares of the heat above. Our own correction for the longest sound waves, which phono3py's mesh samples poorly, gives 9% of the conductivity. In grains of 100 nm, whose walls scatter every phonon, it is 0.54 W/(m K), or 90% as much. That includes 0.18 W/(m K) of tunnelling, which was calculated again with the walls' scattering added to the modes' widths. Of the heat in those grains, tunnelling aside, half is carried below 35 cm⁻¹ and nine tenths below 199, and the lowest three branches carry 51%. Tunnelling isn't calculated again for the mean values without four-phonon scattering and with one isotope of each element, but is held at 0.18 W/(m K).", "By the fitted force constants, the lowest optical mode at Γ is 34 cm⁻¹, with 53% of its kinetic energy on Sb (28% on Sb2 and 25% on Sb1) and 45% on Se (25% on Se1 and 14% on Se4); and the lowest mode of the waves that double the cell, at q = (0, 0, 1/2), is 11 cm⁻¹, moving the atoms mostly along a, with 41% of its kinetic energy on Ba (21% on Ba1 and 20% on Ba2), 33% on Se (11% on Se2 and 11% on Se3) and 20% on Sb (12% on Sb2). Under 40 cm⁻¹ the fit can be off by tens of cm⁻¹, and can hide a weak instability. A mode can be low because its atoms are heavy, so these shares needn't show which atom is held most loosely.", "At 600 K its phonons are strongly damped. Heat then also shifts their frequencies, which is left out, and can change the value by a third or more.", "A separate calculation of its harmonic spectrum, by frozen waves, found no imaginary mode at its own wavevectors."]}, "run_times": {"this_property": ["Drawing of randomly displaced supercells: 2 s on 4 vCPUs (AMD EPYC).", "r²SCAN+rVV10 single point, 146 runs: from 8 s (60 atoms, 3 k-points) to 1.9 min (100 atoms, 6 k-points) on 16 vCPUs, summing to 72 min.", "r²SCAN DFPT permittivity and Born charges with their ground state (20 atoms, 32 k-points, further k-points of its own for the field's response): 4.5 min on 16 vCPUs (AMD EPYC).", "phono3py and FourPhonon, phonon Boltzmann transport with three-phonon scattering and randomly sampled four-phonon processes, after a fit of force constants to given forces (20 atoms, 405 three-phonon q-points): 18 min on 16 vCPUs (AMD EPYC).", "Together these used 25 vCPU-hours."]}}